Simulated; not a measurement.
{"formula": "C10H8Er2N4O14S", "space_group": "C2/c", "property": "Bader charges", "method": {"name": "r²SCAN+rVV10, with Bader's analysis of the density", "program": "our DFT code", "known_error": "In our tests on ten compounds of lanthanides with 4f in the core, our DFT code's charge on the lanthanide was 0.03 to 0.08 e higher than VASP's, and no other element's differed by more."}, "notes": ["Sites are numbered by element in the order of the structure's list, and are given only where an element's atoms differ by 0.05 e or more.", "A Bader charge is not an oxidation state: in a salt it's usually smaller, and in an alloy it also counts how the atoms share the space.", "Our own script averages the atoms' charges, and gives any maximum of the density on a bond between two like atoms of a non-metal or metalloid to those atoms.", "The remaining notes are on the crystal's structure and ground state.", "Er is calculated as trivalent, with its 4f electrons held in the core, so their moment and levels are left out. Its PAW file is pslibrary's, regenerated with an added f projector that was set by agreement with VASP.", "The gap in r²SCAN+rVV10 is usually too narrow, but the 4f levels that are left out, above all Pr's and Tb's, can really lie inside a wide gap, and make the real one narrower still."], "values": {"mean_charges_e": {"Er": 2.32, "C": 1.11, "O": -1.32, "N": -1.32, "H": 0.49, "S": 4.06}, "charges_of_unlike_sites_e": {"C1": 1.1, "C2": 0.44, "C3": 0.46, "C4": 1.8, "C5": 1.75, "O1": -1.42, "O2": -1.43, "O3": -1.29, "O4": -1.29, "O5": -1.28, "O6": -1.28, "O7": -1.26, "H1": 0.17, "H2": 0.53, "H3": 0.65, "H4": 0.62}, "mean_basin_volumes_Å3": {"Er": 12.1, "C": 7.5, "O": 15.7, "N": 13.8, "H": 2.9, "S": 3.5}}, "structure": {"cell": {"a": 20.683, "b": 6.544, "c": 12.877, "beta": 107.04}, "sites": [["Er", "8f", 0.1476, 0.0783, 0.2892], ["C", "8f", 0.0836, 0.4825, 0.0935], ["C", "8f", 0.1259, 0.3877, 0.9625], ["C", "8f", 0.132, 0.2319, 0.0376], ["C", "8f", 0.1545, 0.4129, 0.8707], ["C", "8f", 0.163, 0.0276, 0.0477], ["O", "8f", 0.0429, 0.0921, 0.7007], ["O", "8f", 0.0482, 0.1624, 0.3319], ["O", "8f", 0.1639, 0.4093, 0.341], ["O", "8f", 0.1703, 0.256, 0.8277], ["O", "8f", 0.1709, 0.058, 0.6395], ["O", "8f", 0.1794, 0.057, 0.4726], ["O", "8f", 0.2385, 0.4023, 0.6787], ["N", "8f", 0.0948, 0.4569, 0.5004], ["N", "8f", 0.1065, 0.2947, 0.1194], ["H", "8f", 0.0599, 0.4204, 0.6396], ["H", "8f", 0.0803, 0.3226, 0.4602], ["H", "8f", 0.2134, 0.2738, 0.6525], ["H", "8f", 0.2203, 0.4465, 0.7364], ["S", "4e", 0, 0.0319, 0.25]], "relaxed_in": "r²SCAN+rVV10", "starting_structure": "a measured one from the Crystallography Open Database"}, "ground_state": {"method": "r²SCAN+rVV10", "program": "our DFT code", "energy_above_hull_meV_per_atom": 98, "magnetic_order_without_4f_moments": "none"}, "notes_on_the_results": {"notes": ["The basins leave out 4% of the cell, where the density is under 0.001 electrons per bohr³."]}, "run_times": {"this_property": ["Our DFT code, r²SCAN+rVV10 single point with Bader charges (78 atoms, 60 k-points): 83 s on 16 vCPUs (AMD EPYC)."]}}